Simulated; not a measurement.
{"formula": "Cs2Au2Hg", "space_group": "C2/c", "property": "electric field gradients and quadrupole couplings", "method": {"name": "r²SCAN", "program": "dft", "known_error": "These runs use's own PAW data, which differ from the ground state's."}, "notes": ["The gradients are for atoms at rest. Vzz is the tensor's principal value of largest size. A coupling is the size of eQVzz/h, for the isotope's tabulated quadrupole moment Q (Stone, IAEA, INDC(NDS)-0833, 2021).", "Spin–orbit coupling is left out, which can move the gradients at and beside Au and Hg. In our tests it moved some heavy elements' by next to nothing, and Bi's in Bi₂Se₃ by over half.", "We haven't compared a gradient at Hg with measurement, so the known error doesn't cover it.", "The remaining notes are on the crystal's structure and ground state.", "In an intermetallic compound, boride, carbide or silicide of a transition metal, the gap in r²SCAN can be too wide as well as too narrow."], "structure": {"cell": {"a": 12.162, "b": 6.654, "c": 9.507, "beta": 108.49}, "sites": [["Cs", "8f", 0.1467, 0.1443, 0.14], ["Au", "8f", 0.1447, 0.3613, 0.478], ["Hg", "4e", 0, 0.6396, 0.25]], "relaxed_in": "r²SCAN", "starting_structure": "a calculated one from the Alexandria database"}, "values": {"sites": {"Cs": {"Vzz_1e21_V_per_m2": 6.02, "asymmetry": 0.75, "isotope": "133Cs", "quadrupole_coupling_size_MHz": 0.499, "highest_NQR_line_MHz": 0.101}, "Au": {"Vzz_1e21_V_per_m2": -23.0, "asymmetry": 0.47, "Vzz_axis": "towards a neighbouring Au", "isotope": "197Au", "quadrupole_coupling_size_MHz": 304, "highest_NQR_line_MHz": 158}, "Hg": {"Vzz_1e21_V_per_m2": 18.6, "asymmetry": 0.39, "isotope": "201Hg", "quadrupole_coupling_size_MHz": 174, "highest_NQR_line_MHz": 89.2}}}, "ground_state": {"method": "r²SCAN", "program": "dft", "energy_above_hull_meV_per_atom": 23, "magnetic_order": "none"}, "notes_on_the_results": {"notes": ["By Löwdin's projections in the DFT code, Au's d orbitals hold 9.81 electrons, and dxy + dx²−y² − (dxz + dyz)/2 − dz² is 0.00, with z along the axis of Vzz. These counts move charge from anions to cations, so they compare only between sites with like neighbours, and to about 0.03 electron. A positive imbalance makes Vzz more positive, but uneven p orbitals, which aren't counted, often outweigh it.", "The gradient at Au is less sure than the known error says. Those of linear gold(I) were 11 to 38% too small, and those of square-planar gold(III) up to 1.9 mm/s off, most of all where the measured one is near zero."]}, "run_times": {"this_property": ["r²SCAN single point with electric field gradients (10 atoms, 108 k-points): 29 s on 4 vCPUs (Intel Xeon).", "r²SCAN single point (10 atoms, 108 k-points): 64 s on 4 vCPUs (Intel Xeon).", "Together these used 6.2 vCPU-minutes."]}}